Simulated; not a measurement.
{"formula": "K2TlAsCl6", "space_group": "R3", "property": "band gap", "method": {"name": "HSE06, without phonons or spin–orbit coupling, but for the values that name the coupling", "program": "dft", "known_error": "In our tests on ten halides of Tl or Pb, HSE06 without spin–orbit coupling missed the measured gap by 0.3 eV on average, either way."}, "notes": ["The change that spin–orbit coupling makes to the gap is from HSE06 made self-consistent with it.", "In our tests on five halides of Tl or Pb, HSE06's gap with the coupling was 0.4 to 1.0 eV narrower than the measured one."], "values": {"band_gap_eV": 2.86, "gap_type": "direct", "valence_top_at": "Γ", "conduction_bottom_at": "Γ", "least_direct_gap_eV": 2.86, "band_gap_with_spin_orbit_eV": 2.48, "least_direct_gap_with_spin_orbit_eV": 2.48}, "structure": {"cell": {"a": 7.562, "c": 18.417}, "sites": [["K", "3a", 0, 0, 0], ["K", "3a", 0, 0, 0.4885], ["Tl", "3a", 0, 0, 0.2153], ["As", "3a", 0, 0, 0.708], ["Cl", "9b", 0.0316, 0.4169, 0.4495], ["Cl", "9b", 0.0888, 0.702, 0.2941]], "relaxed_in": "r²SCAN+rVV10", "starting_structure": "a calculated one from the Alexandria database"}, "ground_state": {"method": "r²SCAN+rVV10", "program": "dft", "energy_above_hull_meV_per_atom": 48, "band_gap_eV": 2.39, "band_gap_with_spin_orbit_eV": 2.03, "magnetic_order": "none"}, "run_times": {"this_property": ["HSE06 single point with band energies, 2 runs (10 atoms, bands at 1 k-point): 9 s (16 k-points) and 21 s (3×3×3 k-mesh) on 16 vCPUs (Intel Xeon).", "HSE06+SOC single point with band energies (10 atoms, 16 k-points, bands at 1 k-point): 98 s on 16 vCPUs (Intel Xeon).", "Together these used 34 vCPU-minutes."]}}